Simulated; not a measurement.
{"formula": "BaSi2O4(OH)2·2H2O", "space_group": "P2_1/c", "property": "elastic stiffness", "method": {"name": "r²SCAN, from the stresses under strains of about 1% with the atoms relaxed, at 0 K", "program": "dft", "known_error": "In our tests of r²SCAN on semiconductors and insulators without moments, the bulk modulus was typically 6% from the measured one (167 crystals), and the shear modulus 4%, mostly too high (57)."}, "notes": ["The constants are the independent ones, in Voigt's notation, with x along a and y in the plane of a and b.", "The first three moduli are a polycrystal's, as Hill's means of Reuss's and Voigt's bounds, and they give the sound speeds and the Debye temperature. The hydrostatic bulk modulus is a single crystal's, in the limit of zero pressure. The minimum conductivity is Cahill's estimate of what vibrations alone would carry in the same solid fully disordered, at high temperature, and isn't the crystal's.", "An elastically stable crystal can still have unstable vibrations.", "The remaining notes are on the crystal's structure and ground state.", "The gap in r²SCAN is typically 20 to 30% too narrow, by our tests."], "values": {"bulk_modulus_GPa": 46.2, "shear_modulus_GPa": 24.8, "young_modulus_GPa": 63.1, "poisson_ratio": 0.27, "elastically_stable": true, "elastic_constants_GPa": {"C11": 106, "C12": 38.1, "C13": 35.8, "C22": 55.0, "C23": 23.0, "C33": 86.5, "C44": 23.8, "C55": 27.9, "C66": 29.2, "C15": -0.9, "C25": 6.8, "C35": -2.3, "C46": 8.0}, "density_g_per_cm3": 3.11, "hydrostatic_bulk_modulus_GPa": 43.3, "bulk_modulus_bounds_GPa": [43.3, 49.1], "shear_modulus_bounds_GPa": [23.4, 26.2], "universal_anisotropy_index": 0.75, "bulk_over_shear_modulus": 1.86, "young_moduli_along_x_y_z_GPa": [74.2, 38.0, 71.4], "linear_compressibilities_along_x_y_z_per_TPa": [1.93, 14.3, 6.88], "longitudinal_sound_speed_km_per_s": 5.05, "transverse_sound_speed_km_per_s": 2.82, "mean_sound_speed_km_per_s": 3.14, "debye_temperature_K": 430, "minimum_lattice_thermal_conductivity_W_per_m_K": 1.3}, "measured": ["Measured: density 3.14 g/cm³ (krauskopfite, single crystal, measured specific gravity).", "Measured: density 3.14 g/cm³ (krauskopfite).", "Measured: density 3.1 g/cm³ (krauskopfite, calculated from X-ray cell)."], "structure": {"cell": {"a": 7.859, "b": 10.577, "c": 8.447, "beta": 94.83}, "sites": [["Ba", "4e", 0.2042, 0.1487, 0.1237], ["H", "4e", 0.0036, 0.6113, 0.0464], ["H", "4e", 0.0677, 0.6383, 0.726], ["H", "4e", 0.1142, 0.0833, 0.8024], ["H", "4e", 0.1681, 0.0379, 0.4949], ["H", "4e", 0.182, 0.6705, 0.2367], ["H", "4e", 0.415, 0.5672, 0.1593], ["Si", "4e", 0.299, 0.7451, 0.9683], ["Si", "4e", 0.4904, 0.1165, 0.7735], ["O", "4e", 0.0053, 0.5697, 0.671], ["O", "4e", 0.1212, 0.1194, 0.4577], ["O", "4e", 0.1441, 0.7098, 0.3374], ["O", "4e", 0.2341, 0.6286, 0.0684], ["O", "4e", 0.306, 0.1508, 0.8214], ["O", "4e", 0.3564, 0.634, 0.5827], ["O", "4e", 0.4659, 0.7107, 0.8731], ["O", "4e", 0.4827, 0.0302, 0.2807]], "relaxed_in": "r²SCAN", "starting_structure": "a measured one from the Crystallography Open Database"}, "ground_state": {"method": "r²SCAN", "program": "dft", "energy_above_hull_meV_per_atom": 0, "magnetic_order": "none"}, "run_times": {"this_property": ["r²SCAN relaxation in a fixed cell for the elastic constants, 9 runs (68 atoms, 36 k-points): from 24 s (4 steps) to 74 s (7 steps) on 16 vCPUs, summing to 7.8 min."]}}